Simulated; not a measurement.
{"material": "amorphous Fe₆₇Zr₁₅Si₁₂Cu₆", "nominal_atomic_percent": {"Cu": 6.0, "Fe": 67.0, "Si": 12.0, "Zr": 15.0}, "how_its_cells_were_made": "The learned potential PET-OMat-S 1.0 cooled 4 melts of about 100 atoms (starting temperature 1700 to 2000 K) at 19 to 22 K/ps, with its pressure corrected to DFT's, to 45% of their starting temperature, and then to 300 K in a few ps. VASP, in r²SCAN at one k-point, with collinear spin from a ferromagnetic start, then relaxed each glass's atoms and volume at 0 K. So fast a quench leaves more disorder than a real glass has, and the composition may really crystallise or unmix.", "cell": "Number 1 of 4. One cell's values scatter about the glass's.", "atoms_in_the_cell": {"Cu": 6, "Fe": 67, "Si": 12, "Zr": 15}, "structure": {"method": "A learned potential's quench, relaxed in r²SCAN by VASP.", "cubic_cell_side_angstrom": 11.08, "positions_angstrom": {"Cu": [[1.84, 2.16, 0.16], [8.39, 9.18, 1.34], [0.35, 3.14, 8.01], [1.28, 10.33, 4.39], [9.69, 7.15, 1.33], [8.37, 6.97, 6.26]], "Fe": [[7.44, 1.07, 8.07], [6.09, 5.53, 5.89], [1.79, 8.76, 1.32], [3.52, 5.48, 5.25], [4.42, 9.03, 9.19], [1.22, 0.32, 1.9], [4.29, 2.2, 10.58], [10.11, 0.05, 5.37], [4.58, 7.69, 5.1], [0.51, 6.8, 2.65], [3.7, 9.93, 4.93], [10.87, 1.03, 10.61], [3.29, 10.35, 2.66], [2.46, 6.46, 1.01], [1.92, 5.34, 7.14], [6.06, 7.83, 6.99], [2.64, 3.0, 7.14], [10.46, 0.58, 8.17], [2.74, 6.9, 9.74], [4.58, 4.8, 7.62], [10.84, 9.13, 2.65], [6.15, 9.63, 5.09], [0.82, 1.4, 6.22], [1.06, 7.67, 7.84], [6.73, 2.52, 6.14], [2.73, 1.27, 4.02], [0.47, 5.57, 9.05], [10.67, 3.62, 5.5], [0.77, 4.75, 0.89], [10.74, 2.49, 1.55], [9.26, 2.08, 6.73], [9.21, 4.46, 1.41], [8.97, 8.24, 10.18], [1.78, 2.88, 2.49], [6.86, 8.76, 9.05], [9.81, 7.23, 8.28], [0.75, 10.09, 6.95], [9.93, 0.27, 2.07], [4.48, 3.02, 5.69], [6.4, 3.92, 4.22], [8.35, 4.38, 6.02], [4.19, 8.04, 0.58], [2.0, 9.14, 9.53], [4.92, 2.34, 8.18], [0.37, 7.51, 10.55], [9.37, 4.5, 8.26], [3.15, 0.81, 6.27], [0.22, 1.66, 3.87], [8.59, 2.18, 0.63], [1.04, 5.87, 4.85], [11.04, 4.28, 3.22], [7.98, 4.13, 10.31], [5.59, 4.33, 9.85], [6.15, 9.37, 0.03], [10.91, 9.79, 0.35], [5.75, 0.77, 0.84], [7.56, 6.19, 8.64], [1.97, 3.46, 4.88], [3.36, 4.04, 1.13], [10.62, 3.55, 10.39], [10.56, 5.72, 6.58], [5.24, 6.75, 9.32], [5.58, 0.14, 9.59], [3.73, 7.15, 7.43], [2.75, 7.78, 3.36], [4.06, 3.5, 3.42], [2.21, 7.89, 5.71]], "Si": [[10.75, 9.47, 9.07], [6.83, 7.42, 4.56], [4.57, 5.73, 0.25], [2.99, 9.5, 7.31], [7.68, 0.48, 5.62], [3.78, 1.71, 1.83], [9.15, 2.24, 9.19], [7.57, 0.3, 2.07], [2.33, 5.18, 3.02], [6.66, 2.16, 10.08], [6.98, 3.86, 8.0], [9.61, 5.84, 10.4]], "Zr": [[8.68, 2.39, 3.71], [8.4, 10.89, 10.35], [5.0, 6.0, 2.94], [6.19, 3.44, 1.45], [3.38, 10.67, 0.1], [8.86, 5.82, 3.76], [5.63, 9.15, 2.62], [8.66, 9.63, 7.27], [5.45, 10.75, 7.11], [7.12, 6.65, 0.45], [10.8, 8.15, 5.24], [2.16, 0.83, 8.72], [2.69, 4.16, 9.62], [5.53, 1.05, 3.92], [8.48, 9.56, 3.94]]}}, "density": {"method": "The volume that VASP's r²SCAN gave after the learned potential's quench.", "known_error": "Against 31 measured amorphous metals it was 3% high on average, and its root-mean-square error in a change was 9%.", "g_per_cm3": 7.11}}